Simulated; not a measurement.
{"formula": "VCrMnIr", "space_group": "F-43m", "property": "optical response and colour of a metal", "method": {"name": "r²SCAN", "program": "dft", "known_error": "In our tests on 21 metals, its reflectance near 633 nm missed the measured one by 4 percentage points in the median, but by 19 to 28 in copper, TiN and AuAl₂, and in an earlier test by 38 in VN."}, "notes": ["The spectrum is that of independent particles, without local fields or spin–orbit coupling. The free electrons' damping isn't calculated, but taken as 0.1 eV. The transitions between bands are smeared by 0.1 eV, and their lifetimes, which would smooth peaks and dips, are left out.", "A reflectance is a flat surface's at normal incidence, and the colour is that of its mirror reflection in daylight. They and ε are means over polarisations. The film is free-standing and has that mean ε, and the sunlight is AM1.5G. The sphere is far smaller than the wavelength, and a value for a range is a mean over photon energy.", "These are the figures of the magnetic order that is given, and can change much with that order. The plasma energy and colour can be far off if the moments are false.", "The lowest plasmon is taken as the first energy at which ε₁ rises through zero with an ε₂ under 2, or under 5 if that zero is sharp. The strongest peak of energy loss can lie far higher. Over 8 eV ε₁ often grazes zero, so the plasmon can be many eV wide, and another zero could have counted. Its energy hasn't been tested against measurement.", "The remaining notes are on the crystal's structure and ground state.", "r²SCAN puts the magnetic metals Cr, Fe and Co too low in energy beside many of their compounds, so one that has been made can seem unstable, most of all where that element is among its competing phases.", "r²SCAN can give a metal moments that are too large, or that the real one lacks, and can choose the wrong order."], "structure": {"cell": {"a": 6.018}, "sites": [["V", "4a", 0, 0, 0], ["Cr", "4c", 0.25, 0.25, 0.25], ["Mn", "4b", 0.5, 0.5, 0.5], ["Ir", "4d", 0.75, 0.75, 0.75]], "relaxed_in": "r²SCAN", "starting_structure": "a calculated one from the Alexandria database"}, "values": {"unscreened_plasma_energy_of_free_electrons_eV": 3.27, "lowest_plasmon_eV": 14.28, "interband_onset_eV": null, "reflectance_percent": {"450 nm": 56, "550 nm": 58, "633 nm": 58, "650 nm": 58}, "permittivity_at_633_nm": {"ε1": 14, "ε2": 34}, "interband_ε2": {"0.5 eV": 40, "0.75 eV": 24, "1 eV": 26, "1.25 eV": 25, "1.5 eV": 23, "2 eV": 33, "3 eV": 26, "5 eV": 12}, "colour_CIELAB": {"L*": 81, "a*": -1, "b*": 1, "C*": 1}, "sunlight_absorbed_by_an_opaque_piece_percent": 44, "daylight_through_a_10_nm_film_percent": 13, "absorption_of_a_small_sphere_in_water_um2_per_um3": {"400 to 700 nm": 8.3, "700 to 1350 nm": 3.2}, "mean_interband_ε2_from_800_to_2500_nm": 27}, "ground_state": {"method": "r²SCAN", "program": "dft", "energy_above_hull_meV_per_atom": 59, "magnetic_order": "ferrimagnetic"}, "notes_on_the_results": {"notes": ["The mean ε₁ first rises through zero at 0.66 eV, but with an ε₂ of 32 that is too damped to count as a plasmon. The lowest zero that is sharp, or has little loss, is the plasmon at 14.28 eV.", "Up to 8 eV, the mean ε₂ of the transitions between bands has a local peak of 34 at 2.0 eV. It is already over 1 at 0.3 eV, the lowest energy that is looked at, so no onset is given. A clear window, in which it stays under 1 just above the plasmon, is looked for only where the plasmon lies under 5 eV.", "The absorption of a small sphere of it in water has no strong, clear peak between 0.5 and 5 eV, but rises to 43 μm² per μm³ by 5 eV. The sphere's plasmon needs ε₁ near −3.5 and a small ε₂."]}, "run_times": {"this_property": ["r²SCAN single point with independent-particle optics (4 atoms, 16×16×16 k-mesh, 70 bands, k·p interpolation between the k-points, spin-polarised): 89 s on 4 vCPUs (Intel Xeon)."]}}